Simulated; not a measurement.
{"formula": "Y2CuAu", "space_group": "Amm2", "property": "electric field gradients and quadrupole couplings", "method": {"name": "r²SCAN", "program": "dft", "known_error": "These runs use's own PAW data, which differ from the ground state's."}, "notes": ["The gradients are for atoms at rest. Vzz is the tensor's principal value of largest size. A coupling is the size of eQVzz/h, for the isotope's tabulated quadrupole moment Q (Stone, IAEA, INDC(NDS)-0833, 2021). A site's number counts its element's sites in the structure's order.", "Spin–orbit coupling is left out, which can move the gradients at and beside Au. In our tests it moved some heavy elements' by next to nothing, and Bi's in Bi₂Se₃ by over half."], "caution": "Some of these results are doubtful; see the notes after them.", "structure": {"cell": {"a": 4.548, "b": 3.759, "c": 10.668}, "sites": [["Y", "2a", 0, 0, 0], ["Y", "2b", 0.5, 0, 0.2778], ["Cu", "2a", 0, 0, 0.7179], ["Au", "2b", 0.5, 0, 0.5614]], "relaxed_in": "r²SCAN", "starting_structure": "a calculated one from the Alexandria database"}, "values": {"sites": {"Y1": {"Vzz_1e21_V_per_m2": 2.88, "asymmetry": 0.73}, "Y2": {"Vzz_1e21_V_per_m2": 1.06, "asymmetry": 0.96}, "Cu": {"Vzz_1e21_V_per_m2": 3.12, "asymmetry": 0.88, "isotope": "63Cu", "quadrupole_coupling_size_MHz": 16.6, "highest_NQR_line_MHz": 9.31}, "Au": {"Vzz_1e21_V_per_m2": 23.3, "asymmetry": 0.74, "Vzz_axis": "along b", "isotope": "197Au", "quadrupole_coupling_size_MHz": 308, "highest_NQR_line_MHz": 167}}}, "ground_state": {"method": "r²SCAN", "program": "dft", "energy_above_hull_meV_per_atom": 6, "magnetic_order": "none"}, "notes_on_the_results": {"notes": ["By Löwdin's projections in the DFT code, Au's d orbitals hold 9.56 electrons, and dxy + dx²−y² − (dxz + dyz)/2 − dz² is −0.02, with z along the axis of Vzz. These counts move charge from anions to cations, so they compare only between sites with like neighbours, and to about 0.03 electron. A positive imbalance makes Vzz more positive, but uneven p orbitals, which aren't counted, often outweigh it.", "The gradient at Au is less sure than the known error says. Those of linear gold(I) were 11 to 38% too small, and those of square-planar gold(III) up to 1.9 mm/s off, most of all where the measured one is near zero.", "At Y1, Y2 and Cu, a coarser mesh of k-points may change the gradient by up to a quarter, or by 0.04 × 10²¹ V/m² where it is small.", "Where the asymmetry is near 1, Vzz's sign and axis say little."]}, "run_times": {"this_property": ["r²SCAN single point with electric field gradients (4 atoms, 11,232 k-points): 94 s on 16 vCPUs (Intel Xeon).", "r²SCAN single point with electric field gradients on a coarser k-mesh as a check (4 atoms, 4,374 k-points): 74 s on 4 vCPUs (Intel Xeon).", "r²SCAN single point (4 atoms, 2,352 k-points): 39 s on 4 vCPUs (AMD EPYC).", "Together these used 33 vCPU-minutes."]}}